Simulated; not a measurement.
{"formula": "Ba3Sr4Ag", "space_group": "P4/mmm", "property": "orbital make-up of the electronic states", "method": {"name": "r²SCAN, with Löwdin's projections of the states", "program": "our DFT code", "known_error": "In our tests on 61 crystals, our DFT code and VASP agreed within 0.05 eV on a centre and 1 point on a share nine times in ten, but another choice of orbitals often changes a share by 10 to 60% of itself, and typically moves a centre by 0.1 eV, or by 0.3 for an early metal's d and 0.7 for a metal's p."}, "notes": ["Our DFT code projects the states on free atoms' orbitals, made orthogonal by Löwdin's method, and our own script averages over energy, so counts and shares are approximate.", "A shell's centre is the mean energy of the middle 80% of its filled states, over all its element's atoms, and its marks are the means around their 10% and 90% points. Its count includes its share of the bonds, so a formally empty shell has one too.", "Energies are from the Fermi level, and states are counted down to −12 eV, or −17 for Ba 5p. A shell may have gaps between its marks, so its centre is a mean and needn't be a level. Weight in a distant band can pull a mark far out, and the centre too.", "Densities of states are of both spins, and are converged to about 5%, except beside narrow peaks and in dips. Those at the Fermi level are averaged over about 0.1 eV, so beside a steep edge they take in its tail.", "The rest of the states lies in shells that aren't named, such as most elements' outer s, or in no orbital, as between the atoms. Most metals' empty p shells aren't projected on, so their neighbours' counts and shares take in part of that weight.", "The empty d shells of Ba and Sr are projected on for the shares, and not for the counts.", "The d shells of Ba and Sr are wide enough to take in part of the neighbours' states, so their weight at the Fermi level can be too high.", "These states are calculated without spin–orbit coupling, which would split Ba 5p."], "caution": "The crystal's structure or ground state is in some doubt; see the notes after the results.", "values": {"filled_shells": {"Ba 5p": {"electrons_per_atom": 6.0, "centre_eV": -14.74, "lower_mark_eV": -15.0, "upper_mark_eV": -14.6}, "Ag 4d": {"electrons_per_atom": 9.9, "centre_eV": -4.76, "lower_mark_eV": -4.9, "upper_mark_eV": -4.6}}, "states_at_the_fermi_level_per_eV_per_atom": 0.53, "mean_states_per_eV_per_atom_in_ranges_from_the_fermi_level": {"−1.5 to 0 eV": 0.85, "−0.3 to 0 eV": 0.58, "0 to 0.3 eV": 0.8, "0 to 1.5 eV": 1.47}, "shares_at_the_fermi_level_percent": {"Sr 4d": 49, "Ba 5d": 31, "Ag 4d": 1, "the rest": 20}, "states_at_the_fermi_level_per_eV_per_atom_of_its_element": {"Ba 5d": 0.43, "Sr 4d": 0.52, "Ag 4d": 0.027}}, "structure": {"cell": {"a": 4.082, "c": 25.141}, "sites": [["Ba", "1a", 0, 0, 0], ["Ba", "2g", 0, 0, 0.2815], ["Sr", "2h", 0.5, 0.5, 0.1411], ["Sr", "2h", 0.5, 0.5, 0.4252], ["Ag", "1b", 0, 0, 0.5]], "relaxed_in": "r²SCAN", "starting_structure": "a calculated one from the Alexandria database"}, "ground_state": {"method": "r²SCAN", "program": "our DFT code", "energy_above_hull_meV_per_atom": 25, "magnetic_order": "antiferromagnetic"}, "notes_on_the_results": {"notes": ["Within 1.5 eV of the Fermi level the density of states, per eV and atom and averaged over about 0.1 eV, is highest (2.22) at +0.65 eV. Within 1.5 eV of the Fermi level it is lowest (0.47) at the lower end of that range.", "The remaining notes are on the crystal's structure and ground state.", "Only some starts reach its moments, and DFT often gives such a metal moments that the real one lacks, so this one's may not be real."]}, "run_times": {"this_property": ["Our DFT code, r²SCAN single point with density of states, with its SCF unconverged, 2 runs (32 atoms, 225 k-points, 1,024-point k-mesh for the density of states, spin-polarised): 21 to 25 min each on 32 vCPUs (AMD EPYC).", "Our DFT code, r²SCAN single point with density of states, out of memory, 2 runs (32 atoms, 225 k-points, 1,024-point k-mesh for the density of states, spin-polarised): 4 s each on 32 vCPUs (AMD EPYC).", "Our DFT code, r²SCAN single point with density of states, 2 runs (32 atoms, 225 k-points, 1,024-point k-mesh for the density of states, spin-polarised): 36 min each on 32 vCPUs (AMD EPYC).", "Together these used 63 vCPU-hours.", "Of these, the runs added for the analysis of the shells (methods run: r²SCAN) used 32 vCPU-hours.", "Of these, the runs added for the analysis of the Fermi level (methods run: r²SCAN) used 31 vCPU-hours.", "A calculation may also rest on runs that weren't added for it."]}}